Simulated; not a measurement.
{"formula": "Cu2InSe3", "space_group": "Cc", "property": "orbital make-up of the electronic states", "method": {"name": "r²SCAN, with Löwdin's projections of the states", "program": "our DFT code", "known_error": "In our tests on 61 crystals, our DFT code and VASP agreed within 0.05 eV on a centre and 1 point on a share nine times in ten, but another choice of orbitals often changes a share by 10 to 60% of itself, and typically moves a centre by 0.1 eV, or by 0.3 for an early metal's d and 0.7 for a metal's p."}, "notes": ["Our DFT code projects the states on free atoms' orbitals, made orthogonal by Löwdin's method, and our own script averages over energy, so counts and shares are approximate.", "A shell's centre is the mean energy of the middle 80% of its filled states, over all its element's atoms, and its marks are the means around their 10% and 90% points. Its count includes its share of the bonds, so a formally empty shell has one too.", "Energies are from the Fermi level, and states are counted down to −12 eV, or −17 for In 5s, In 5p and Se 4p. A shell may have gaps between its marks, so its centre is a mean and needn't be a level. Weight in a distant band can pull a mark far out, and the centre too.", "Densities of states are of both spins, and are converged to about 5%, except beside narrow peaks and in dips. Those at the Fermi level are averaged over about 0.1 eV, so beside a steep edge they take in its tail.", "The rest of the states lies in shells that aren't named, such as most elements' outer s, or in no orbital, as between the atoms. Most metals' empty p shells aren't projected on, so their neighbours' counts and shares take in part of that weight.", "These states are calculated without spin–orbit coupling, which would split In 5p and Se 4p."], "structure": {"cell": {"a": 6.992, "b": 12.064, "c": 6.933, "beta": 109.48}, "sites": [["Cu", "4a", 0, 0.0812, 0], ["Cu", "4a", 0.0129, 0.2464, 0.5017], ["In", "4a", 0.016, 0.409, 0.0129], ["Se", "4a", 0.3686, 0.0933, 0.1116], ["Se", "4a", 0.3738, 0.2653, 0.6375], ["Se", "4a", 0.4092, 0.4164, 0.1375]], "relaxed_in": "r²SCAN", "starting_structure": "a calculated one from the Open Quantum Materials Database"}, "values": {"filled_shells": {"Cu 3d": {"electrons_per_atom": 9.7, "centre_eV": -2.17, "lower_mark_eV": -3.7, "upper_mark_eV": -0.9}, "In 5s": {"electrons_per_atom": 1.1, "centre_eV": -6.27, "lower_mark_eV": -12.4, "upper_mark_eV": -2.5}, "In 5p": {"electrons_per_atom": 1.6, "centre_eV": null, "lower_mark_eV": null, "upper_mark_eV": -1.3}, "Se 4p": {"electrons_per_atom": 4.7, "centre_eV": -3.29, "lower_mark_eV": -5.4, "upper_mark_eV": -0.7}}, "states_at_the_fermi_level_per_eV_per_atom": 0.47, "mean_states_per_eV_per_atom_in_ranges_from_the_fermi_level": {"−1.5 to 0 eV": 0.91, "−0.3 to 0 eV": 0.55, "0 to 0.3 eV": 0.41, "0 to 1.5 eV": 0.11}, "shares_at_the_fermi_level_percent": {"Se 4p": 54, "Cu 3d": 39, "In 5p": 2, "the rest": 4}, "states_at_the_fermi_level_per_eV_per_atom_of_its_element": {"Cu 3d": 0.56, "In 5s": 0.013, "In 5p": 0.05, "Se 4p": 0.51}}, "ground_state": {"method": "r²SCAN", "program": "our DFT code", "energy_above_hull_meV_per_atom": 0, "magnetic_order": "none"}, "notes_on_the_results": {"notes": ["Part of In 5p lies far down, among the s bands, which pull its lower mark down to −13.4 eV, and can pull its centre too, which comes out at −5.68 eV, so neither is given as a value.", "Within 1.5 eV of the Fermi level the density of states, per eV and atom and averaged over about 0.1 eV, is highest (1.26) at −1.40 eV. It stays above half of that from −2.33 to −0.28 eV, which reaches beyond those 1.5 eV. Unaveraged, it is under 0.002, as in a gap or a very light band, from about +0.63 to +1.28 eV."]}, "run_times": {"this_property": ["Our DFT code, r²SCAN single point with density of states (12 atoms, 6×6×6 k-mesh, 1,440-point k-mesh for the density of states): 3.4 min on 16 vCPUs (Intel Xeon)."]}}